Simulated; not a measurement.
{"series": "a proton that crosses the interface in a stack of SiO₂ on Si(110)", "what_changes": "the site", "about": "These values are gathered from the members' own records, and the series may have further members that aren't given here. A pair of members is compared in the methods that have both. The methods disagree on it if two put it in opposite orders, each by more than any stated margin, and it's otherwise too close to tell if one is within that margin. Signs are counted likewise. A percentage is null where the mean size is within the margin. Agreement between methods doesn't show that they're right.", "quantities": [{"quantity": "the barrier from the start, in eV", "methods_and_checks": ["Plane-wave PAW DFT, with waves that fade out about a cutoff of 510 eV and end at 561, the one k-point (¼, ¼, ¼) and 0.01 eV of Gaussian smearing. A learned potential proposed each route, and r²SCAN and HSE06 each relaxed its ends and its elastic band, unless a member's note says otherwise. The other hybrids are single points on HSE06's path, and the other functionals on r²SCAN's. Each member has its own lowest route, so the partner atoms can differ, as well as what the series changes. A route has a start and an end. Each is this route's own local minimum, with the reactants or the products side by side, and their lowest form can lie well under it. Against 10 measured activation energies of H₂'s reaction with dangling bonds and of the H's loss, with zero-point terms, HSE06 was 0.35 eV off on average (16% of their size). That missed our marks, but beat predicting no change between like cases. The others' mean misses were: HISS 0.36 eV (17%), r²SCAN 0.39 eV (18%). At the Si and Ge of a channel, its barriers counted from H₂ in the gas were on average 0.33 eV too low (21%), and its energies to free an H atom 0.48 eV too high (18%). Some of the measured barriers count from H₂ dissolved in the oxide, which could move that first error by 0.1 eV (6%) either way. Those are all in Si, SiGe, SiC or SiO₂, and no other material's, passivant's or step's energy was checked."], "members": [{"member": "one of the stack's own O atoms, at O176, 0.7 Å into the amorphous SiO₂ from interface 1, Si(110) under SiO₂", "note": "In r²SCAN another route's start, with the reactants placed otherwise, lies 0.19 eV under this one's, so the barrier from there is that much higher.", "HSE06": 1.37, "HISS": 1.58, "r²SCAN": 1.35}, {"member": "one of the stack's own O atoms, at O188, 0.6 Å into the amorphous SiO₂ from interface 2, Si(110) under SiO₂", "note": "In HSE06 and r²SCAN an atom over 5 Å away moves by over 0.4 Å between the ends, so the energies may include a change in the stack itself.", "HSE06": 1.36, "HISS": 1.55, "r²SCAN": 1.36}, {"member": "one of the stack's own O atoms, at O231, 1.0 Å into the amorphous SiO₂ from interface 2, Si(110) under SiO₂", "note": "In HSE06 an atom over 5 Å away moves by over 0.4 Å between the ends, so the energies may include a change in the stack itself.", "HSE06": 1.55, "HISS": 1.76, "r²SCAN": 1.55}], "agreement": {"margin": 0.05, "all methods": {"on_each_member's_sign": {"agree": 3, "disagree": 0}, "on_each_pair's_order": {"agree": 2, "disagree": 0, "too_close_to_tell": 1}}, "HISS against HSE06": {"on_each_member's_sign": {"agree": 3, "disagree": 0}, "on_each_pair's_order": {"agree": 2, "disagree": 0, "too_close_to_tell": 1}, "mean_difference": 0.203, "mean_absolute_difference_as_percent_of_the_mean_size": 14.3, "mean_absolute_difference_in_changes_between_members_as_percent_of_their_mean_size": 10.5}, "r²SCAN against HSE06": {"on_each_member's_sign": {"agree": 3, "disagree": 0}, "on_each_pair's_order": {"agree": 2, "disagree": 0, "too_close_to_tell": 1}, "mean_difference": -0.00667, "mean_absolute_difference_as_percent_of_the_mean_size": 0.5, "mean_absolute_difference_in_changes_between_members_as_percent_of_their_mean_size": 10.5}}}, {"quantity": "the reverse barrier, in eV", "methods_and_checks": ["Plane-wave PAW DFT, with waves that fade out about a cutoff of 510 eV and end at 561, the one k-point (¼, ¼, ¼) and 0.01 eV of Gaussian smearing. A learned potential proposed each route, and r²SCAN and HSE06 each relaxed its ends and its elastic band, unless a member's note says otherwise. The other hybrids are single points on HSE06's path, and the other functionals on r²SCAN's. Each member has its own lowest route, so the partner atoms can differ, as well as what the series changes. A route has a start and an end. Each is this route's own local minimum, with the reactants or the products side by side, and their lowest form can lie well under it. Against 10 measured activation energies of H₂'s reaction with dangling bonds and of the H's loss, with zero-point terms, HSE06 was 0.35 eV off on average (16% of their size). That missed our marks, but beat predicting no change between like cases. The others' mean misses were: HISS 0.36 eV (17%), r²SCAN 0.39 eV (18%). At the Si and Ge of a channel, its barriers counted from H₂ in the gas were on average 0.33 eV too low (21%), and its energies to free an H atom 0.48 eV too high (18%). Some of the measured barriers count from H₂ dissolved in the oxide, which could move that first error by 0.1 eV (6%) either way. Those are all in Si, SiGe, SiC or SiO₂, and no other material's, passivant's or step's energy was checked."], "members": [{"member": "one of the stack's own O atoms, at O176, 0.7 Å into the amorphous SiO₂ from interface 1, Si(110) under SiO₂", "note": "In r²SCAN another route's start, with the reactants placed otherwise, lies 0.19 eV under this one's, so the barrier from there is that much higher.", "HSE06": 1.48, "HISS": 1.63, "r²SCAN": 1.33}, {"member": "one of the stack's own O atoms, at O188, 0.6 Å into the amorphous SiO₂ from interface 2, Si(110) under SiO₂", "note": "In HSE06 and r²SCAN an atom over 5 Å away moves by over 0.4 Å between the ends, so the energies may include a change in the stack itself.", "HSE06": 1.28, "HISS": 1.43, "r²SCAN": 1.14}, {"member": "one of the stack's own O atoms, at O231, 1.0 Å into the amorphous SiO₂ from interface 2, Si(110) under SiO₂", "note": "In HSE06 an atom over 5 Å away moves by over 0.4 Å between the ends, so the energies may include a change in the stack itself.", "HSE06": 1.7, "HISS": 1.89, "r²SCAN": 1.55}], "agreement": {"margin": 0.05, "all methods": {"on_each_member's_sign": {"agree": 3, "disagree": 0}, "on_each_pair's_order": {"agree": 3, "disagree": 0}}, "HISS against HSE06": {"on_each_member's_sign": {"agree": 3, "disagree": 0}, "on_each_pair's_order": {"agree": 3, "disagree": 0}, "mean_difference": 0.163, "mean_absolute_difference_as_percent_of_the_mean_size": 11.0, "mean_absolute_difference_in_changes_between_members_as_percent_of_their_mean_size": 9.5}, "r²SCAN against HSE06": {"on_each_member's_sign": {"agree": 3, "disagree": 0}, "on_each_pair's_order": {"agree": 3, "disagree": 0}, "mean_difference": -0.147, "mean_absolute_difference_as_percent_of_the_mean_size": 9.9, "mean_absolute_difference_in_changes_between_members_as_percent_of_their_mean_size": 2.4}}}, {"quantity": "the reaction energy, in eV", "methods_and_checks": ["Plane-wave PAW DFT, with waves that fade out about a cutoff of 510 eV and end at 561, the one k-point (¼, ¼, ¼) and 0.01 eV of Gaussian smearing. A learned potential proposed each route, and r²SCAN and HSE06 each relaxed its ends and its elastic band, unless a member's note says otherwise. The other hybrids are single points on HSE06's path, and the other functionals on r²SCAN's. Each member has its own lowest route, so the partner atoms can differ, as well as what the series changes. A route has a start and an end. Each is this route's own local minimum, with the reactants or the products side by side, and their lowest form can lie well under it. Against 10 measured activation energies of H₂'s reaction with dangling bonds and of the H's loss, with zero-point terms, HSE06 was 0.35 eV off on average (16% of their size). That missed our marks, but beat predicting no change between like cases. The others' mean misses were: HISS 0.36 eV (17%), r²SCAN 0.39 eV (18%). At the Si and Ge of a channel, its barriers counted from H₂ in the gas were on average 0.33 eV too low (21%), and its energies to free an H atom 0.48 eV too high (18%). Some of the measured barriers count from H₂ dissolved in the oxide, which could move that first error by 0.1 eV (6%) either way. Those are all in Si, SiGe, SiC or SiO₂, and no other material's, passivant's or step's energy was checked."], "members": [{"member": "one of the stack's own O atoms, at O176, 0.7 Å into the amorphous SiO₂ from interface 1, Si(110) under SiO₂", "note": "In r²SCAN another route's start, with the reactants placed otherwise, lies 0.19 eV under this one's, so the barrier from there is that much higher.", "HSE06": -0.1, "HISS": -0.05, "r²SCAN": 0.02}, {"member": "one of the stack's own O atoms, at O188, 0.6 Å into the amorphous SiO₂ from interface 2, Si(110) under SiO₂", "note": "In HSE06 and r²SCAN an atom over 5 Å away moves by over 0.4 Å between the ends, so the energies may include a change in the stack itself.", "HSE06": 0.08, "HISS": 0.12, "r²SCAN": 0.21}, {"member": "one of the stack's own O atoms, at O231, 1.0 Å into the amorphous SiO₂ from interface 2, Si(110) under SiO₂", "note": "In HSE06 an atom over 5 Å away moves by over 0.4 Å between the ends, so the energies may include a change in the stack itself.", "HSE06": -0.14, "HISS": -0.13, "r²SCAN": 0.0}], "agreement": {"margin": 0.05, "all methods": {"on_each_member's_sign": {"agree": 1, "disagree": 0, "too_close_to_tell": 2}, "on_each_pair's_order": {"agree": 2, "disagree": 0, "too_close_to_tell": 1}}, "HISS against HSE06": {"on_each_member's_sign": {"agree": 2, "disagree": 0, "too_close_to_tell": 1}, "on_each_pair's_order": {"agree": 2, "disagree": 0, "too_close_to_tell": 1}, "mean_difference": 0.0333, "mean_absolute_difference_as_percent_of_the_mean_size": 31.2, "mean_absolute_difference_in_changes_between_members_as_percent_of_their_mean_size": 18.2}, "r²SCAN against HSE06": {"on_each_member's_sign": {"agree": 1, "disagree": 0, "too_close_to_tell": 2}, "on_each_pair's_order": {"agree": 2, "disagree": 0, "too_close_to_tell": 1}, "mean_difference": 0.13, "mean_absolute_difference_as_percent_of_the_mean_size": 121.9, "mean_absolute_difference_in_changes_between_members_as_percent_of_their_mean_size": 9.1}}}]}